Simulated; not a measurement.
{"material": "amorphous Nb₄₇Ti₃₈Si₁₅ oxide", "family": "optical oxide films and glasses", "design": {"base": "Nb", "second": "Ti", "second_percent": 38, "third": "Si", "third_percent": 15, "fourth": null, "fourth_percent": 0}, "nominal_atomic_percent": {"Nb": 14.53, "O": 69.09, "Si": 4.64, "Ti": 11.75}, "method": "One cell of this glass, which learned potentials quenched from the melt and DFT then relaxed. One cell's values scatter about the glass's. Springs kept the hot anions from pairing. So fast a quench leaves more disorder than a real glass has, and the composition may really crystallise or unmix. VASP then calculated the cells in r²SCAN+rVV10 at one k-point, without spin. A cell counts as relaxed if no force is over 0.15 eV/Å. A learned potential proposes how the ions follow a strain or a field, and directions in which it slides are pinned. That can leave one cell's modulus a fifth too high. The moduli are Voigt's averages, an upper bound. Neighbours are counted within 1.32 times the cation's usual distance to its three nearest anions, and their means are over the cations. The mean bond length averages each kind of bond's median. The formation energy is from the elements' crystals and molecules, whose runs had their own cutoff and k-meshes, with no correction. The electrons' responses are plain r²SCAN's. The spectrum is of independent electrons on a finer mesh, with the empty bands raised by HSE06's shift. Tauc's line is fitted where α is 30,000 to 200,000 per cm, and no gap is given where it ends well below the cells' lowest transitions. The index is at 633 nm, from ε∞ in a finite field, with that spectrum's dispersion.", "check_against_measurements": {"summary": "Against measurements on dense films and bulk glasses of oxides and oxynitrides, this method's mean error, and its root-mean-square error in a change, were: density 1% low and 5% (45 cases); Young's modulus 18% low and 21% (29 cases); index 1% high and 3% (34 cases); dielectric constant κ 3% low and 37% (76 cases); Tauc gap 13% low and 23% (31 cases, and 1 with no value). Over amorphous materials of all sorts, they were 1% high and 2% for 50 bond lengths, and 1% high and 13% for 53 coordination numbers. No formation energy or thermal conductivity was compared.", "properties": {"density": {"bar": "met", "least_change_taken_as_resolved": "12%"}, "Young's modulus": {"bar": "missed, with an error in a change of 21% (23% among films), against a bar of 11% and 64% for predicting no change", "least_change_taken_as_resolved": "26%"}, "refractive index": {"bar": "missed, with an error in a change of 4.1% among films, against a bar of 3.5% and 19% for predicting no change", "least_change_taken_as_resolved": "7%"}, "dielectric constant κ": {"bar": "missed, with an error in a change of 37% (45% among films), against a bar of 15% and 90% for predicting no change", "least_change_taken_as_resolved": "57%"}, "Tauc gap": {"bar": "missed, with an error in a change of 23%, against a bar of 9% and 39% for predicting no change", "least_change_taken_as_resolved": "26%"}, "mean bond length": {"bar": "missed, with an error in a change of 2.7% among films, against a bar of 2% and 22% for predicting no change", "least_change_taken_as_resolved": "4%"}, "mean coordination number": {"bar": "missed, with an error in a change of 13% (15% among films), against a bar of 10% and 69% for predicting no change", "least_change_taken_as_resolved": "17%"}}}, "atoms_in_the_cell": {"Nb": 16, "O": 72, "Si": 4, "Ti": 12}, "density_g_per_cm3": 4.141, "youngs_modulus_gpa": 84.486, "mean_coordination": 5.312, "mean_bond_length_angstrom": 1.911, "formation_energy_ev_per_atom": -3.003, "static_dielectric_constant": 20.783, "refractive_index": 2.191, "tauc_gap_ev": 4.27, "bulk_modulus_gpa": 70.383, "shear_modulus_gpa": 32.496, "electronic_dielectric_constant": 4.551, "hse06_gap_between_levels_at_gamma_ev": 4.279, "failures": [], "structure_from_the_learned_potential": {"cubic_cell_side_angstrom": 10.997, "positions_angstrom": {"Nb": [[6.826, 10.447, 8.046], [4.639, 3.058, 5.291], [6.684, 3.749, 0.265], [3.432, 5.38, 3.13], [9.362, 3.066, 8.708], [9.58, 9.131, 4.309], [2.89, 7.955, 6.053], [10.688, 7.192, 6.467], [1.453, 8.031, 3.163], [9.25, 5.41, 0.034], [7.605, 0.053, 0.785], [4.771, 7.801, 8.474], [7.665, 5.548, 3.369], [4.199, 10.085, 2.561], [0.032, 10.993, 10.892], [1.377, 4.394, 6.705]], "O": [[7.033, 10.707, 10.127], [5.242, 4.067, 9.733], [0.422, 8.665, 7.944], [0.408, 3.295, 5.379], [10.323, 10.803, 4.185], [10.322, 1.692, 9.507], [7.742, 4.532, 4.942], [6.274, 9.878, 6.303], [3.029, 9.781, 6.217], [1.329, 5.583, 3.418], [0.548, 3.263, 7.988], [8.782, 3.853, 0.803], [4.96, 9.328, 3.978], [8.504, 0.048, 7.569], [7.558, 2.99, 9.458], [9.738, 4.829, 3.516], [9.776, 9.198, 6.259], [9.09, 2.792, 6.942], [4.647, 9.674, 8.386], [3.083, 7.176, 4.133], [0.609, 6.773, 10.112], [10.444, 5.241, 6.501], [7.442, 7.383, 6.183], [1.177, 0.844, 1.087], [10.009, 4.701, 9.509], [6.723, 4.609, 2.077], [0.494, 3.203, 2.336], [9.417, 2.204, 4.48], [9.691, 7.159, 4.909], [6.815, 8.407, 8.589], [4.783, 7.707, 6.185], [7.992, 4.971, 7.84], [4.916, 3.163, 0.897], [9.737, 9.923, 9.403], [7.041, 1.952, 1.099], [1.942, 7.232, 1.462], [2.387, 2.458, 9.958], [4.664, 4.94, 4.36], [3.679, 0.991, 2.327], [3.035, 3.596, 2.739], [9.373, 0.596, 0.746], [5.929, 10.972, 1.969], [0.206, 0.728, 6.778], [8.226, 9.348, 1.474], [1.532, 1.303, 3.986], [6.471, 7.654, 0.733], [7.374, 5.424, 10.5], [9.498, 7.214, 8.101], [0.283, 9.208, 0.163], [4.367, 1.225, 5.518], [6.598, 6.945, 3.78], [2.871, 1.239, 7.65], [4.258, 8.861, 1.163], [5.671, 3.482, 6.747], [2.445, 5.062, 0.093], [2.75, 4.569, 8.259], [8.595, 6.607, 1.874], [1.017, 8.308, 5.101], [4.415, 7.177, 10.233], [10.657, 8.382, 2.825], [1.566, 6.346, 6.446], [1.099, 10.983, 9.262], [2.893, 3.685, 5.761], [5.797, 6.103, 8.064], [3.007, 7.602, 7.953], [7.78, 9.299, 4.15], [8.978, 7.507, 10.652], [4.46, 6.214, 1.743], [2.318, 9.639, 2.919], [5.7, 0.892, 7.905], [0.027, 5.476, 1.212], [5.672, 2.57, 3.722]], "Si": [[8.041, 7.846, 0.959], [4.896, 7.418, 0.756], [0.137, 4.709, 2.726], [1.344, 6.18, 0.391]], "Ti": [[6.367, 4.329, 8.22], [5.34, 1.894, 2.119], [10.308, 10.343, 7.638], [4.11, 0.156, 7.025], [9.424, 3.778, 5.312], [1.875, 2.004, 2.422], [1.406, 1.661, 8.625], [7.659, 6.87, 7.82], [10.991, 1.377, 5.009], [6.336, 8.445, 5.118], [10.561, 8.24, 9.561], [3.293, 4.013, 9.834]]}}, "structure_relaxed_by_dft": {"cubic_cell_side_angstrom": 11.007, "positions_angstrom": {"Nb": [[6.799, 10.459, 8.064], [4.638, 3.077, 5.288], [6.684, 3.753, 0.275], [3.452, 5.39, 3.149], [9.385, 3.06, 8.722], [9.58, 9.133, 4.292], [2.876, 7.969, 6.071], [10.677, 7.199, 6.451], [1.458, 8.031, 3.166], [9.253, 5.413, 0.033], [7.612, 0.052, 0.792], [4.769, 7.809, 8.467], [7.692, 5.556, 3.367], [4.211, 10.089, 2.57], [0.045, 11.006, 10.909], [1.364, 4.396, 6.712]], "O": [[7.038, 10.697, 10.142], [5.25, 4.056, 9.744], [0.424, 8.682, 7.926], [0.408, 3.28, 5.394], [10.323, 10.802, 4.197], [10.35, 1.676, 9.514], [7.753, 4.53, 4.938], [6.292, 9.872, 6.314], [3.023, 9.794, 6.204], [1.342, 5.593, 3.422], [0.541, 3.272, 8.004], [8.804, 3.848, 0.795], [4.962, 9.322, 3.993], [8.485, 0.058, 7.585], [7.569, 3.0, 9.462], [9.753, 4.831, 3.511], [9.735, 9.172, 6.254], [9.108, 2.798, 6.952], [4.642, 9.687, 8.379], [3.083, 7.186, 4.152], [0.633, 6.794, 10.106], [10.438, 5.236, 6.489], [7.432, 7.377, 6.218], [1.184, 0.849, 1.111], [10.003, 4.716, 9.504], [6.746, 4.622, 2.062], [0.511, 3.211, 2.345], [9.432, 2.2, 4.471], [9.683, 7.151, 4.886], [6.8, 8.416, 8.597], [4.78, 7.713, 6.218], [7.995, 4.978, 7.84], [4.933, 3.171, 0.922], [9.775, 9.942, 9.387], [7.045, 1.953, 1.083], [1.95, 7.246, 1.459], [2.416, 2.487, 9.974], [4.691, 4.962, 4.386], [3.692, 0.992, 2.334], [3.059, 3.6, 2.774], [9.376, 0.6, 0.723], [5.945, 10.975, 1.993], [0.189, 0.717, 6.785], [8.249, 9.353, 1.486], [1.538, 1.298, 3.996], [6.485, 7.661, 0.729], [7.377, 5.431, 10.502], [9.516, 7.212, 8.094], [0.263, 9.208, 0.165], [4.36, 1.232, 5.506], [6.623, 6.947, 3.791], [2.849, 1.264, 7.623], [4.266, 8.859, 1.181], [5.673, 3.475, 6.751], [2.449, 5.065, 0.104], [2.741, 4.593, 8.261], [8.61, 6.612, 1.857], [0.997, 8.31, 5.114], [4.429, 7.171, 10.236], [10.669, 8.375, 2.824], [1.542, 6.353, 6.461], [1.175, 0.009, 9.338], [2.895, 3.711, 5.769], [5.8, 6.098, 8.096], [2.989, 7.633, 7.967], [7.775, 9.294, 4.158], [8.983, 7.52, 10.633], [4.47, 6.221, 1.754], [2.333, 9.639, 2.942], [5.666, 0.897, 7.915], [0.036, 5.485, 1.205], [5.691, 2.594, 3.728]], "Si": [[8.058, 7.859, 0.944], [4.907, 7.418, 0.752], [0.148, 4.721, 2.72], [1.35, 6.194, 0.385]], "Ti": [[6.375, 4.318, 8.225], [5.361, 1.885, 2.138], [10.267, 10.349, 7.603], [4.097, 0.176, 7.011], [9.425, 3.777, 5.319], [1.891, 2.006, 2.432], [1.424, 1.672, 8.657], [7.661, 6.868, 7.855], [11.002, 1.378, 5.014], [6.337, 8.44, 5.126], [10.581, 8.255, 9.552], [3.304, 4.046, 9.831]]}}, "run_times": ["melt and quench on the learned potential PET-MAD-S 1.6 (with VASP's single points, to correct its pressure), 6 runs (97 to 104 atoms): 3,859 to 7,152 s each on 4 vCPUs (AMD EPYC, Intel Xeon).", "r²SCAN+rVV10 relaxation in VASP, 6 runs (97 to 104 atoms): 317 to 1,439 s each on 16 vCPUs (AMD EPYC, Intel Xeon).", "r²SCAN response to a field in VASP, 4 runs (97 to 104 atoms): 2,032 to 3,286 s each on 16 vCPUs (AMD EPYC, Intel Xeon).", "r²SCAN response to a field in VASP (again, by damped steps, as the Born charges had missed their sum rule) (100 atoms): 5,256 s on 16 vCPUs (AMD EPYC).", "r²SCAN+rVV10 force constants in VASP, 4 runs (97 to 104 atoms): 764 to 1,082 s each on 16 vCPUs (AMD EPYC, Intel Xeon).", "r²SCAN+rVV10 elastic constants in VASP, 5 runs (97 to 104 atoms): 953 to 1,919 s each on 16 vCPUs (AMD EPYC, Intel Xeon).", "HSE06 levels in VASP, 4 runs (97 to 104 atoms): 242 to 351 s each on 16 vCPUs (AMD EPYC).", "r²SCAN optical spectrum in VASP, 4 runs (97 to 104 atoms): 615 to 704 s each on 16 vCPUs (AMD EPYC, Intel Xeon).", "r²SCAN+rVV10 elastic constants in VASP, with no result: 2,168 s on 16 vCPUs (AMD EPYC)."]}